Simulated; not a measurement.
{"fragment": "SiHI", "formula": "SiHI", "face": "Mo(110)", "about": "Part of a network of reactions for the thermal atomic layer deposition of Mo on itself. The slab was cut from the crystal at rev-vdW-DF2's lattice (a = 3.149 Å), and is 6.7 Å thick, with its lowest 50% of atoms held. In rev-vdW-DF2's tests of this slab with Cl, CO and an adatom, a finer k-mesh than the energies' moved an energy of adsorption by up to 0.03 eV (1.5%), a wider cell (where the site was the same) by 0.02 eV (0.8%), and more held layers by 0.02 eV (0.9%), where the percentages are of those energies' mean size. ", "method": "Plane-wave PAW DFT. rev-vdW-DF2 made the structures and vibrations, from starts that learned potentials proposed, and r²SCAN+rVV10, optB88-vdW and RPBE are single points on those structures. optB88-vdW is close kin to rev-vdW-DF2, so their agreement shows little, and RPBE has no dispersion, so it binds large fragments too weakly. A star marks what is adsorbed. Each fragment is alone in its cell on a clean face, where a film that grows is crowded and rough. Energies are electronic, with no zero-point energy unless they say so. The slab is Mo64, with its lowest 32 atoms held, in a cell of 1.12 nm² by 25 Å, with a dipole correction. Its k-mesh is 2×2 shifted for structures and 3×3 for energies, which are extrapolated from a Gaussian smearing of 0.2 eV. Each energy had a search for lower electronic states. rev-vdW-DF2's also tested for a magnet, and the other methods have spin only where it found one. Free molecules and solids were relaxed in rev-vdW-DF2 too, in cells and meshes of their own, and each method has one cutoff for them and the slab. Atoms count as bonded within 1.22 times the sum of their covalent radii plus 0.1 Å, and hollows of different stacking aren't told apart. Wavenumbers are with the slab held still, so by the reduced mass the stretch of a bond to one of its atoms is too low, by up to about half where that atom is much the lighter.", "search": "The learned potential PET-MAD relaxed 40 starts, which were made by docking it at random sites. Another learned potential relaxed 96 more starts. DFT relaxed 4 of the proposed structures.", "known_errors": ["Against 9 binding energies of H, O and small molecules on Ru, Rh and Ir, derived from measurements, the mean absolute error was 0.33 eV (29% of the mean size) in rev-vdW-DF2, 0.49 (43%) in r²SCAN+rVV10, 0.33 (29%) in optB88-vdW and 0.29 (25%) in RPBE. In rev-vdW-DF2, all of them were too strong. RPBE's error is mostly that of NH₃ and two alkanes, which it binds too weakly or not at all. In rev-vdW-DF2, 7 differences between them of over 0.2 eV (0.61 on average) were 25% off, and 100% had the right sign. So rev-vdW-DF2 missed our pass mark (0.2 eV and 25%, with differences under 50% off and 85% right in sign). Trends between faces are barely tested. No measured case had a halogen, a precursor or a large ligand, or was on Mo or a compound.", "A random 75 early fragments were searched again, about three times as hard and from another seed. In rev-vdW-DF2 that found a state over 0.1 eV lower (3% of a mean formation energy) in 6 of them, by at most 0.8 eV. The larger ones among them had had about 50 to 65 starts on PET-MAD, where later ones have 112."], "first_starts_that_became_something_else_on_PET-MAD": {"SiH* + I*": 19, "H* + I* + Si*": 15, "SiI* + H*": 6}, "formation_energy_eV": {"reaction": "SiH4(g) + HI(g) → SiHI* + 2 H2(g)", "rev-vdW-DF2": -2.73, "r²SCAN+rVV10": -2.95, "optB88-vdW": -2.63, "RPBE": -2.19, "range": "0.76 eV, 29% of their mean size (0.32 eV without RPBE)", "signs": "agree"}, "in_rev-vdW-DF2": {"bonded": "Si to 4 Mo; H to 1 Mo", "bonds_to_the_slab_Å": {"Si1–Mo(s)": [2.46, 2.47, 2.8, 2.95], "H2–Mo(s)": [1.84]}, "own_bonds_Å": {"Si1–H2": 1.71, "Si1–I3": 2.47}, "bader_charge_e": -0.49, "bader_charges_e": {"Si1": 0.48, "H2": -0.51, "I3": -0.46}, "work_function_eV": {"clean": 4.84, "with_it": 4.99}, "d_band_centre_of_the_bonded_atoms_when_clean_eV": -0.21, "largest_move_of_a_slab_atom_Å": 0.07, "wavenumbers_cm-1": "16 30 90 104 236 251 444 997 1502", "poses_and_their_eV_above_it_on_the_structures_mesh": [["Si to 4 Mo; H to 1 Mo", 0.0], ["Si to 4 Mo; H to 1 Mo", 0.14]], "structure_Å": "Si1 0.00 0.00 1.87; H2 -1.23 -1.19 1.85; I3 0.06 0.07 4.34; Mo(s) -1.02 -1.29 0.02; Mo(s) -1.89 1.36 0.05; Mo(s) 1.76 -1.24 0.07; Mo(s) 0.85 1.36 0.01"}, "doubts": ["Some of these results are doubtful; see the notes after them."], "notes_on_the_results": {"doubts": ["In DFT 2 of its 4 starts didn't stay whole, and the lowest of those became H* + I* + Si*, so this minimum may be a high and short-lived one, whose energy is no guide to how strongly the face binds it."]}, "run_times": ["a search for a fragment's poses with the learned potential PET-MAD (67 atoms): 120 s on 16 vCPUs (Intel Xeon).", "relaxations with a learned potential, and not DFT (67 atoms): 10 s on one shared H100.", "rev-vdW-DF2 relaxation of a slab, 5 runs (64 to 67 atoms): 29 to 353 s each on 16 vCPUs (AMD EPYC, Intel Xeon).", "rev-vdW-DF2 single point on a slab, with a search for lower electronic states, 3 runs (64 to 67 atoms): 20 to 663 s each on 16 vCPUs (AMD EPYC, Intel Xeon).", "r²SCAN+rVV10 single point on a slab, with a search for lower electronic states, 2 runs (64 to 67 atoms): 166 to 176 s each on 16 vCPUs (AMD EPYC).", "optB88-vdW single point on a slab, with a search for lower electronic states, 2 runs (64 to 67 atoms): 41 to 171 s each on 16 vCPUs (AMD EPYC, Intel Xeon).", "RPBE single point on a slab, with a search for lower electronic states, 2 runs (64 to 67 atoms): 45 to 57 s each on 16 vCPUs (AMD EPYC).", "rev-vdW-DF2 force constants of an adsorbate by finite differences in the DFT code (67 atoms): 267 s on 16 vCPUs (AMD EPYC)."]}